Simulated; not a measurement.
{"formula": "ZrNi12", "space_group": "I4/mmm", "property": "electric field gradients and quadrupole couplings", "method": {"name": "r²SCAN", "program": "our DFT code", "known_error": "In our tests on 74 crystals, none a known magnet or with a U, 83 quadrupole couplings lay typically 10% from the measured ones, but small ones can be far off, and in four salts with nearly degenerate d orbitals Fe's Mössbauer splittings were mostly 1.6 to 3 times too large."}, "notes": ["The gradients are for atoms at rest. Vzz is the tensor's principal value of largest size. A coupling is the size of eQVzz/h, for the isotope's tabulated quadrupole moment Q (Stone, IAEA, INDC(NDS)-0833, 2021). A site's number counts its element's sites in the structure's order.", "The gradients are those of the magnetic state, whose order, uneven filling of the orbitals or slight distortion can give a site a gradient or an asymmetry that the structure's symmetry forbids. Where it makes a site's atoms differ, the largest is given. An NQR line leaves out the hyperfine field of that order, which would split it.", "The remaining notes are on the crystal's structure and ground state.", "r²SCAN can give a metal moments that are too large, or that the real one lacks, and can choose the wrong order."], "caution": "Some of these results are doubtful; see the notes after them.", "values": {"sites": {"Zr": {"Vzz_1e21_V_per_m2": -0.5, "asymmetry": 0.0, "isotope": "91Zr", "quadrupole_coupling_size_MHz": 2.12, "highest_NQR_line_MHz": 0.635}, "Ni1": {"Vzz_1e21_V_per_m2": 0.46, "asymmetry": 0.84, "Vzz_axis": "at 59° to its shortest bond (to Ni)", "isotope": "61Ni", "quadrupole_coupling_size_MHz": 1.82, "highest_NQR_line_MHz": 1.01}, "Ni2": {"Vzz_1e21_V_per_m2": -1.57, "asymmetry": 0.99, "isotope": "61Ni", "quadrupole_coupling_size_MHz": 6.15, "highest_NQR_line_MHz": 3.54}, "Ni3": {"Vzz_1e21_V_per_m2": 1.02, "asymmetry": 0.6, "Vzz_axis": "at right angles to c", "isotope": "61Ni", "quadrupole_coupling_size_MHz": 4.01, "highest_NQR_line_MHz": 2.12}}}, "structure": {"cell": {"a": 8.02, "c": 4.63}, "sites": [["Zr", "2a", 0, 0, 0], ["Ni", "8f", 0.25, 0.25, 0.25], ["Ni", "8i", 0.3523, 0, 0], ["Ni", "8j", 0.283, 0.5, 0]], "relaxed_in": "r²SCAN", "starting_structure": "a calculated one from the Alexandria database"}, "ground_state": {"method": "r²SCAN", "program": "our DFT code", "energy_above_hull_meV_per_atom": 62, "magnetic_order": "ferromagnetic"}, "notes_on_the_results": {"notes": ["At Ni1, a coarser mesh of k-points changes the gradient by 6%.", "By Löwdin's projections, Ni1's d orbitals hold 8.81 electrons, and dxy + dx²−y² − (dxz + dyz)/2 − dz² is −0.05, with z along the axis of Vzz; Ni2's d orbitals hold 8.85 electrons, and dxy + dx²−y² − (dxz + dyz)/2 − dz² is −0.06, with z along the axis of Vzz; Ni3's d orbitals hold 8.83 electrons, and dxy + dx²−y² − (dxz + dyz)/2 − dz² is −0.03, with z along the axis of Vzz. These counts move charge from anions to cations, so they compare only between sites with like neighbours, and to about 0.03 electron. A positive imbalance makes Vzz more positive, but uneven p orbitals, which aren't counted, often outweigh it.", "The gradient at Ni1, Ni2 and Ni3 is less sure than the known error says. In our repeats of gradients over 0.3 × 10²¹ V/m² that passed our other checks, our DFT code's and VASP's sizes differed by over a quarter at 17 of 48 sites of Ni and 12 of 44 of Ir, against 4% of all others.", "At Zr, a coarser mesh of k-points may change the gradient by up to a quarter, or by 0.04 × 10²¹ V/m² where it is small.", "Where the asymmetry is near 1, Vzz's sign and axis say little."]}, "run_times": {"this_property": ["Our DFT code, r²SCAN single point with electric field gradients, 2 runs (13 atoms, spin-polarised): 48 s (648 k-points) and 1.9 min (1,296 k-points) on 16 vCPUs.", "Our DFT code, r²SCAN single point (13 atoms, 648 k-points, spin-polarised): 53 s on 16 vCPUs (AMD EPYC).", "Together these used 57 vCPU-minutes."]}}